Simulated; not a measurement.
{"formula": "AgMg2AlTe4", "space_group": "I-42m", "property": "second-order optical susceptibility", "method": {"name": "r²SCAN perturbation theory to third order, for the electrons at low frequency with the ions held, on the structure from r²SCAN+rVV10", "program": "The DFT code, with our own scripts for the figures over directions", "known_error": "In our tests on 17 crystals with gaps over 1.5 eV in r²SCAN, a main entry was typically 15% from the one measured with infrared light and at worst 3 times it, in NaNO₂, and small entries were far rougher."}, "notes": ["The response has local fields but no excitons, and keeps r²SCAN's own gap, which is about 2.4 eV on its k-mesh, though a mesh can miss the band edges.", "d is half of χ⁽²⁾, in Voigt's notation with x, y and z along a, b and c. Symmetry, and Kleinman's at low frequency, gives the entries that aren't listed, and all change sign in the inverted crystal.", "A powder's d is Kurtz and Perry's root mean square over orientations, which ignores phase matching. The largest d is a size, without its sign.", "Miller's ratio is the powder's d over the cube of the mean linear susceptibility.", "A direction in square brackets is a lattice vector's.", "The values leave out spin–orbit coupling.", "The remaining notes are on the crystal's structure and ground state.", "r²SCAN+rVV10 puts Cu's and Ag's filled d levels too high, so such a compound's gap is typically 0.6 to 1.1 eV too narrow, and can close.", "With spin–orbit coupling a gap in r²SCAN+rVV10 is usually too narrow, so it needn't be nearer the real one than the gap without."], "values": {"powder_d_pm_per_V": 16.1, "largest_d_with_pump_and_harmonic_polarised_alike_pm_per_V": 22.0, "light_polarised_for_that_d": "along [221]", "d_pm_per_V": {"d14": -19.0}, "refractive_indices_for_light_polarised": {"across c": 2.477, "along c": 2.429}, "miller_ratio_pm_per_V": 0.124}, "structure": {"cell": {"a": 6.402, "c": 12.414}, "sites": [["Ag", "2a", 0, 0, 0], ["Mg", "4d", 0, 0.5, 0.25], ["Al", "2b", 0, 0, 0.5], ["Te", "8i", 0.2378, 0.2378, 0.3794]], "relaxed_in": "r²SCAN+rVV10", "starting_structure": "a calculated one from the Alexandria database"}, "ground_state": {"method": "r²SCAN+rVV10", "program": "dft", "energy_above_hull_meV_per_atom": 6, "magnetic_order": "none"}, "run_times": {"this_property": ["r²SCAN DFPT Raman tensors and χ⁽²⁾ with their ground state (8 atoms, 4×4×4 k-mesh, 6×6×6 k-mesh for the density and further k-points of its own for the field's response): 3.8 min on 16 vCPUs (AMD EPYC)."]}}